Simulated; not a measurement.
{"formula": "C26H26S2", "space_group": "P-1", "property": "relaxed structure and formation energy", "method": {"name": "r²SCAN+rVV10", "program": "dft", "known_error": "On molecular and organic crystals with hydrogen in our tests, none with a Hubbard U, it put 14 formation energies 0.1 eV per atom below their measured enthalpies, and made volumes 5% too small, on average. Its competing phases and elements may have used any of our builds. Put on one zero, their energies agreed within 0.13 meV per atom in nine of ten, but about one magnetic run in fifty ended in another state."}, "notes": ["The hull is built from a list of measured and predicted phases of these elements, in the same method. Most of those were relaxed by a learned potential and then loosely by DFT, which in a few left the potential's cell as it was.", "The formation energy leaves out zero-point energy, which matters with so much hydrogen.", "The cohesive energy is relative to free atoms, and not to free molecules.", "An organic compound can lie far above the hull and still keep, since its bonds change only over high barriers.", "The groups are judged by their atoms' distances, and leave out bonds to metals.", "A label such as C1 counts that element's sites, in the structure's order.", "The formation energy is relative to graphite, H₂ molecules and orthorhombic S₈.", "Our list of phases has no other structure of this formula, so none was compared.", "In a crystal of molecules, the gap in r²SCAN+rVV10 was typically 35 to 45% narrower than by G₀W₀ in our tests."], "structure": {"cell": {"a": 4.468, "b": 9.313, "c": 12.125, "alpha": 88.94, "beta": 80.04, "gamma": 78.37}, "sites": [["C", "2i", 0.005, 0.4248, 0.3985], ["C", "2i", 0.0604, 0.0507, 0.7967], ["C", "2i", 0.0188, 0.3221, 0.0599], ["C", "2i", 0.1355, 0.8009, 0.8889], ["C", "2i", 0.0903, 0.0759, 0.155], ["C", "2i", 0.1573, 0.8395, 0.2593], ["C", "2i", 0.1935, 0.4398, 0.5754], ["C", "2i", 0.1953, 0.3666, 0.4738], ["C", "2i", 0.2157, 0.8738, 0.3638], ["C", "2i", 0.3147, 0.7063, 0.2065], ["C", "2i", 0.408, 0.3568, 0.6403], ["C", "2i", 0.4317, 0.7767, 0.4127], ["C", "2i", 0.4715, 0.3911, 0.7443], ["H", "2i", 0.0082, 0.367, 0.3213], ["H", "2i", 0.1492, 0.5882, 0.9673], ["H", "2i", 0.138, 0.1042, 0.8631], ["H", "2i", 0.0961, 0.9768, 0.4052], ["H", "2i", 0.1327, 0.3681, 0.1199], ["H", "2i", 0.2454, 0.8452, 0.9512], ["H", "2i", 0.2681, 0.0061, 0.7358], ["H", "2i", 0.1908, 0.1199, 0.2203], ["H", "2i", 0.1961, 0.2831, -0.0132], ["H", "2i", 0.324, 0.7575, 0.8199], ["H", "2i", 0.2864, 0.0339, 0.0882], ["H", "2i", 0.2646, 0.6791, 0.1259], ["H", "2i", 0.3533, 0.4938, 0.7862], ["S", "2i", 0.4587, 0.1987, 0.4586]], "relaxed_in": "r²SCAN+rVV10", "before_relaxation": {"source": "a measured one from the Crystallography Open Database", "space_group": "P-1", "cell": {"a": 4.584, "b": 9.223, "c": 12.488, "alpha": 89.85, "beta": 79.59, "gamma": 79.16}, "sites": [["C", "2i", 0.0135, 0.4221, 0.4003], ["C", "2i", 0.0305, 0.0618, 0.7881], ["C", "2i", 0.0628, 0.3025, 0.0607], ["C", "2i", 0.0911, 0.8184, 0.8876], ["C", "2i", 0.1201, 0.0626, 0.161], ["C", "2i", 0.1793, 0.83, 0.266], ["C", "2i", 0.1861, 0.4423, 0.5737], ["C", "2i", 0.1946, 0.3678, 0.4738], ["C", "2i", 0.231, 0.8661, 0.3685], ["C", "2i", 0.3407, 0.6965, 0.2136], ["C", "2i", 0.3952, 0.3621, 0.6371], ["C", "2i", 0.4427, 0.7712, 0.4149], ["C", "2i", 0.4506, 0.3987, 0.7394], ["H", "2i", 0.0218, 0.3683, 0.3347], ["H", "2i", 0.0774, 0.6261, 0.9685], ["H", "2i", 0.0996, 0.1108, 0.8427], ["H", "2i", 0.1218, 0.9548, 0.4061], ["H", "2i", 0.1395, 0.3485, 0.1148], ["H", "2i", 0.1681, 0.8631, 0.9422], ["H", "2i", 0.1978, 0.019, 0.7339], ["H", "2i", 0.1982, 0.1077, 0.2151], ["H", "2i", 0.2247, 0.261, 0.004], ["H", "2i", 0.2534, 0.7757, 0.8314], ["H", "2i", 0.2815, 0.0196, 0.1046], ["H", "2i", 0.3081, 0.6714, 0.1435], ["H", "2i", 0.3421, 0.4879, 0.7764], ["S", "2i", 0.4566, 0.2005, 0.4588]]}}, "values": {"formation_energy_eV_per_atom": -0.062, "energy_above_hull_meV_per_atom": 93, "cohesive_energy_eV_per_atom": 5.01, "band_gap_eV": 2.54, "gap_is_direct": true, "least_direct_gap_eV": 2.54, "density_g_per_cm3": 1.37, "volume_Å3_per_atom": 9.01, "magnetic_order": "none", "covalent_groups_of_non_metals_per_formula_unit": {"C26H26S2": 1}, "dimensions_of_bonding": 0, "is_polar": false, "nearest_neighbours_Å": {"C–H": 1.08, "C–C": 1.38, "C–S": 1.75}, "neighbours": {"C1, C9, C10 and C13": "1 H at 1.08 Å and 2 C at 1.38 to 1.40 Å (C–C–C 118 to 121°)", "C2, C4 and C5": "2 H at 1.09 to 1.10 Å (106 to 107° apart) and 2 C at 1.50 to 1.53 Å (C–C–C 112 to 113°)", "C3": "3 H (2 at 1.09 and 1 at 1.10 Å) and 1 C at 1.52 Å", "C6, C7 and C11": "3 C at 1.39 to 1.50 Å", "C8 and C12": "2 C at 1.38 to 1.42 Å (122° apart) and 1 S at 1.75 Å", "H1, H2, H3, H4, H5, H6, H7, H8, H9, H10, H11, H12 and H13": "1 C at 1.08 to 1.10 Å", "S": "2 C at 1.75 Å (92° apart)"}, "lowest_mixture_of_other_formulas": [{"formula": "CH4", "space_group": "I-43m", "share_of_atoms": 0.602, "formation_energy_eV_per_atom": -0.258, "structure_is_from": "the Materials Project"}, {"formula": "C", "share_of_atoms": 0.361}, {"formula": "S", "share_of_atoms": 0.037}], "energy_above_that_mixture_meV_per_atom": 93}, "measured": ["Measured at 120 K: a = 4.584 Å, b = 9.223 Å, c = 12.488 Å, α = 89.85°, β = 79.59° and γ = 79.16° (Gao et al., Chemical communications (Cambridge, England), 2008; COD 7103003). The relaxed volume is 4.5% smaller. In the measured cell, the relaxed fractional coordinates put every atom but H within 0.25 Å of its measured place, and every H within 0.44 Å. A measured place of H is often rough, above all where it was found with X-rays, which hardly see H and put it too near the atom that it is bonded to.", "Measured: volume 9.44 Å³/atom (120 K, diffraction)."], "notes_on_the_results": {"notes": ["DFT reaches this structure both by itself and after a learned potential has taken the relaxation's first steps. No distortion of lower symmetry was looked for, except any that an order of spins or orbitals brings, so the crystal may be unstable against one.", "The strongest bonds, judged by their lengths, form separate C₂₆H₂₆S₂ groups, and the shortest contact between those is H–H at 2.29 Å. Between atoms other than H it is C–C at 3.39 Å.", "No moments survive from a start with parallel spins.", "The band gap is direct, at the zone-boundary point k = (0.5, 0, 0.5). The conduction bands are as low at the zone-boundary point k = (0.5, 0.5, 0), to within 0.01 eV. Here k is in the reciprocal axes of the conventional cell."]}, "run_times": {"relaxation_and_ground_state": ["The learned potential PET-MAD, first guess at the structure, which DFT may not use (54 atoms): 75 s on 4 vCPUs (AMD EPYC).", "r²SCAN+rVV10 single point, 2 runs (54 atoms, 20 k-points, spin-polarised): 9 to 11 s each on 16 vCPUs.", "r²SCAN+rVV10 relaxation, 5 runs (54 atoms): from 7 s (20 k-points, 2 steps) to 43 s (20 k-points, 17 steps) on 16 vCPUs, summing to 2.4 min.", "r²SCAN+rVV10 single point with band energies, 2 runs (54 atoms, 20 k-points): 24 s (bands at 32 k-points) and 38 s (bands at 92 k-points) on 16 vCPUs (Intel Xeon).", "Together these used 65 vCPU-minutes."]}}